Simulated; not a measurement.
{"material": "amorphous Ti₀.₇Ta₀.₃O₂.₁₅ on 4H-SiC", "family": "amorphous insulators on GaN and silicon carbide", "design": {"channel": "4H-SiC", "host": "Ti", "guest": "Ta", "share": 0.3, "nitrogen": 0}, "what": "one cell of amorphous Ti₀.₇Ta₀.₃O₂.₁₅", "formula": "Ta10Ti23O71", "method": "Quenched from the melt with the learned potential PET-MAD, which also gave the vibrations, and relaxed with its cell in r²SCAN (our DFT code). The gap with vibrations is from one snapshot, so its difference from the gap at rest is noisy. A gap is at Γ. It passes over one filled level for every 20 anions, and up to as many empty ones that are spread over fewer than ten atoms. Our DFT code is version 0.2.0, and VASP is version 6.6.1, in our patched build r10. PET-MAD gives forces in two ways, as the gradient of its energy and by a quicker direct prediction, which needn't agree with it. This cell was quenched with the gradient, and the glasses in the method's own check against measurements with the direct forces. The optical permittivity is from r²SCAN in VASP.", "check_against_measurements": {"summary": "Barriers for holes were compared with 18 photoemission values from three groups, mostly of simple oxides on GaN. A change of insulator within one group's values was 0.63 eV off, against 1.03 eV for predicting no change, but among the metal oxides alone it was hardly better than predicting no change. Barriers for electrons failed the same check (1.6 eV off, no better than no change), and oxynitrides, the interface's own dipole and the other properties are unchecked.", "properties": {"barrier for holes": {"bar": "missed, with an error in a change of 0.63 eV, where 0.5 was allowed and predicting no change gives 1.03", "least_change_taken_as_resolved": "0.65 eV"}}, "failed": {"barrier for electrons": "an error in a change of 1.63 eV, against a bar of 0.50 and 1.60 for predicting no change"}}, "known_limit": "Against 12 measured cases on GaN and SiC, ten of this method's conduction edges were within about 0.8 eV, as often high as low. MgO's was about 3 eV too low, and that of an oxide of Al and Ti 1.5 eV too high. So a change in the barrier for electrons between insulators was no better than predicting none.", "caveats": ["By our own rule, a cell is partly crystallised if its cations' strongest Bragg peak is over half a perfect crystal's. Glassy ones have 0.15 to 0.4 of it, and some lie between.", "The hybrid's gaps of these glasses can miss those of real films by about 2 eV either way. Silica's is 9.9 eV against a measured 8.9 (Afanas'ev and Stesmans, 2000), and MgO's barriers on GaN are 2.3 eV for holes and 0.1 for electrons, against a measured 1.2 and 2.8 (Supardan and colleagues, 2019)."], "quench_ps": 13.8, "partly_crystallised": false, "density_g_cm3": 4.163, "optical_permittivity_zz": 4.076, "gap_ev": {"r2scan": 3.442, "hse06": 4.598, "dielectric_dependent_pbe0": 5.32, "dielectric_dependent_pbe0_with_vibrations": 5.087}, "cations": {"Ta": {"anions_around": 5.4, "median_bond_angstrom": 1.949}, "Ti": {"anions_around": 4.957, "median_bond_angstrom": 1.873}}, "largest_force_left_ev_angstrom": 0.059, "structure_from_learned_potential": {"lattice_angstrom": [[11.901, 0.0, 0.0], [0.0, 11.901, 0.0], [0.0, 0.0, 11.901]], "sites_fractional": [["Ta", 0.339, 0.094, 0.2259], ["O", 0.6221, 0.4532, 0.827], ["O", 0.195, 0.4851, 0.8646], ["Ta", 0.3025, 0.7662, 0.8325], ["O", 0.0934, 0.9207, 0.3002], ["O", 0.8325, 0.1608, 0.5405], ["O", 0.3239, 0.9334, 0.2131], ["O", 0.3275, 0.0888, 0.0481], ["O", 0.5307, 0.8612, 0.5867], ["O", 0.1545, 0.6984, 0.8042], ["O", 0.4407, 0.2232, 0.2088], ["O", 0.2689, 0.2081, 0.5767], ["O", 0.0647, 0.5148, 0.3597], ["O", 0.8369, 0.4073, 0.2802], ["Ti", 0.9776, 0.0616, 0.8375], ["Ta", 0.8817, 0.3242, 0.9331], ["O", 0.071, 0.0953, 0.4827], ["O", 0.6046, 0.0045, 0.2392], ["Ta", 0.3055, 0.3808, 0.8489], ["Ti", 0.5008, 0.2346, 0.3485], ["O", 0.4253, 0.3273, 0.4485], ["Ta", 0.2645, 0.0713, 0.9096], ["Ti", 0.8851, 0.2767, 0.2202], ["O", 0.4643, 0.7829, 0.852], ["O", 0.8933, 0.1665, 0.9011], ["O", 0.3699, 0.3857, 0.7049], ["O", 0.2667, 0.9093, 0.8852], ["Ti", 0.8768, 0.6803, 0.0584], ["O", 0.9149, 0.5949, 0.1792], ["O", 0.3306, 0.7458, 0.6739], ["O", 0.6482, 0.4883, 0.1364], ["O", 0.5571, 0.5676, 0.3047], ["Ti", 0.5779, 0.6302, 0.15], ["Ti", 0.6741, 0.4876, 0.9732], ["O", 0.1084, 0.0627, 0.9197], ["Ti", 0.1828, 0.5655, 0.2633], ["O", 0.7387, 0.531, 0.632], ["O", 0.5895, 0.8718, 0.033], ["Ti", 0.3951, 0.7967, 0.5478], ["Ta", 0.3585, 0.0798, 0.6083], ["O", 0.631, 0.1508, 0.4087], ["Ta", 0.6717, 0.1391, 0.5692], ["Ti", 0.3281, 0.3483, 0.5573], ["Ti", 0.8282, 0.799, 0.8023], ["O", 0.9967, 0.222, 0.3059], ["O", 0.3092, 0.5609, 0.3408], ["Ti", 0.6736, 0.8924, 0.6153], ["O", 0.914, 0.9243, 0.8119], ["O", 0.3983, 0.1039, 0.3739], ["Ti", 0.4355, 0.6547, 0.3452], ["Ti", 0.0555, 0.0835, 0.3341], ["Ti", 0.6011, 0.7764, 0.9168], ["Ti", 0.9782, 0.1799, 0.569], ["O", 0.0011, 0.3315, 0.5423], ["O", 0.4165, 0.6089, 0.1465], ["O", 0.3226, 0.7877, 0.396], ["O", 0.3155, 0.9429, 0.5547], ["O", 0.2182, 0.4434, 0.5176], ["O", 0.9978, 0.6581, 0.963], ["O", 0.9423, 0.2999, 0.081], ["O", 0.7625, 0.5776, 0.3772], ["O", 0.2537, 0.2375, 0.8779], ["O", 0.4664, 0.6688, 0.4894], ["O", 0.8013, 0.5552, 0.9732], ["O", 0.3975, 0.4292, 0.9648], ["O", 0.6121, 0.3459, 0.3334], ["O", 0.0137, 0.1287, 0.7065], ["Ti", 0.9311, 0.8609, 0.2672], ["O", 0.5053, 0.1149, 0.5858], ["O", 0.7372, 0.3411, 0.9869], ["O", 0.0657, 0.5179, 0.6768], ["O", 0.6875, 0.0313, 0.6851], ["O", 0.7786, 0.1655, 0.2343], ["O", 0.2088, 0.4995, 0.1286], ["O", 0.7842, 0.7655, 0.9398], ["O", 0.5201, 0.7678, 0.2456], ["O", 0.306, 0.6676, 0.9558], ["O", 0.826, 0.3447, 0.7729], ["O", 0.7067, 0.7164, 0.1477], ["O", 0.6754, 0.8287, 0.7773], ["O", 0.9414, 0.5827, 0.5095], ["O", 0.1787, 0.7135, 0.2242], ["Ta", 0.734, 0.0396, 0.3241], ["Ti", 0.905, 0.5875, 0.3319], ["O", 0.9856, 0.4394, 0.8897], ["O", 0.3478, 0.0735, 0.7649], ["O", 0.6498, 0.2835, 0.6271], ["O", 0.7667, 0.8857, 0.2683], ["Ti", 0.628, 0.8564, 0.1841], ["O", 0.9296, 0.8171, 0.1254], ["Ti", 0.3278, 0.5493, 0.0457], ["Ti", 0.685, 0.4649, 0.292], ["Ti", 0.8401, 0.6361, 0.6122], ["Ta", 0.0489, 0.58, 0.8344], ["O", 0.1926, 0.1266, 0.258], ["O", 0.7129, 0.9764, 0.4817], ["O", 0.9095, 0.6577, 0.7537], ["O", 0.7936, 0.7829, 0.6135], ["Ta", 0.0624, 0.4718, 0.529], ["O", 0.9087, 0.0166, 0.3256], ["O", 0.9363, 0.7384, 0.3522], ["Ti", 0.2283, 0.8421, 0.2871], ["Ti", 0.7044, 0.4022, 0.7131], ["O", 0.5814, 0.6306, 0.9838]]}, "structure_after_r2scan": {"lattice_angstrom": [[11.739, -0.314, -0.098], [-0.314, 11.853, -0.037], [-0.098, -0.037, 11.607]], "sites_fractional": [["Ta", 0.3296, 0.093, 0.2016], ["O", 0.5887, 0.4153, 0.8309], ["O", 0.3019, 0.4646, 0.873], ["Ta", 0.3085, 0.7589, 0.8424], ["O", 0.0915, 0.9196, 0.2975], ["O", 0.82, 0.1532, 0.4848], ["O", 0.3228, 0.9336, 0.2162], ["O", 0.3225, 0.0834, 0.0387], ["O", 0.5102, 0.8779, 0.5984], ["O", 0.1514, 0.691, 0.8211], ["O", 0.4486, 0.2137, 0.2044], ["O", 0.2579, 0.215, 0.5639], ["O", 0.0667, 0.5188, 0.3615], ["O", 0.8384, 0.4241, 0.3272], ["Ti", 0.9684, 0.0886, 0.8227], ["Ta", 0.8781, 0.3569, 0.9543], ["O", 0.0725, 0.0805, 0.4766], ["O", 0.6205, 0.0043, 0.2199], ["Ta", 0.4169, 0.3701, 0.8489], ["Ti", 0.4935, 0.235, 0.3516], ["O", 0.4064, 0.3368, 0.4266], ["Ta", 0.2789, 0.0712, 0.8754], ["Ti", 0.8852, 0.2954, 0.2545], ["O", 0.4685, 0.7514, 0.8381], ["O", 0.915, 0.2036, 0.9045], ["O", 0.4194, 0.3791, 0.6813], ["O", 0.2872, 0.9074, 0.889], ["Ti", 0.86, 0.6754, 0.0636], ["O", 0.907, 0.5915, 0.1893], ["O", 0.3055, 0.7497, 0.6741], ["O", 0.6507, 0.477, 0.1613], ["O", 0.5606, 0.5712, 0.3248], ["Ti", 0.5745, 0.6169, 0.1561], ["Ti", 0.6492, 0.4434, 0.9961], ["O", 0.1236, 0.0866, 0.8655], ["Ti", 0.1831, 0.5572, 0.2501], ["O", 0.7162, 0.5454, 0.6411], ["O", 0.589, 0.8561, 0.0304], ["Ti", 0.377, 0.8006, 0.5498], ["Ta", 0.3454, 0.0844, 0.5565], ["O", 0.6137, 0.1395, 0.3964], ["Ta", 0.6634, 0.1398, 0.5614], ["Ti", 0.3298, 0.3562, 0.5541], ["Ti", 0.8259, 0.8051, 0.793], ["O", 0.9973, 0.227, 0.3382], ["O", 0.3047, 0.5516, 0.3389], ["Ti", 0.6604, 0.8967, 0.6215], ["O", 0.9038, 0.9408, 0.82], ["O", 0.3766, 0.1105, 0.381], ["Ti", 0.4304, 0.6535, 0.3517], ["Ti", 0.0605, 0.0836, 0.3241], ["Ti", 0.6058, 0.7574, 0.9179], ["Ti", 0.9678, 0.1812, 0.5279], ["O", 0.9974, 0.3348, 0.544], ["O", 0.4192, 0.5943, 0.1529], ["O", 0.3143, 0.7726, 0.3903], ["O", 0.2958, 0.9378, 0.5214], ["O", 0.2241, 0.462, 0.5355], ["O", 0.9802, 0.6673, 0.9724], ["O", 0.9279, 0.3336, 0.11], ["O", 0.7662, 0.6016, 0.4152], ["O", 0.3546, 0.2245, 0.8691], ["O", 0.4592, 0.6756, 0.4999], ["O", 0.7946, 0.512, 0.9852], ["O", 0.4662, 0.4183, 0.0051], ["O", 0.6143, 0.3503, 0.3686], ["O", 0.9656, 0.1363, 0.6777], ["Ti", 0.9257, 0.8599, 0.2705], ["O", 0.4992, 0.1327, 0.5806], ["O", 0.7161, 0.3128, 0.9917], ["O", 0.0668, 0.5084, 0.6972], ["O", 0.6876, 0.0412, 0.6844], ["O", 0.7782, 0.1845, 0.2466], ["O", 0.2152, 0.4811, 0.1187], ["O", 0.7761, 0.7427, 0.9287], ["O", 0.5188, 0.7645, 0.2502], ["O", 0.3083, 0.6662, 0.9746], ["O", 0.8202, 0.3823, 0.7884], ["O", 0.7087, 0.7121, 0.1534], ["O", 0.672, 0.8362, 0.779], ["O", 0.9486, 0.5849, 0.5258], ["O", 0.1753, 0.7064, 0.2116], ["Ta", 0.7377, 0.0427, 0.3271], ["Ti", 0.9182, 0.588, 0.3426], ["O", 0.0042, 0.4543, 0.9099], ["O", 0.3271, 0.0576, 0.7212], ["O", 0.6791, 0.2878, 0.6166], ["O", 0.7635, 0.8785, 0.2913], ["Ti", 0.6313, 0.8496, 0.1867], ["O", 0.9175, 0.8163, 0.1264], ["Ti", 0.3368, 0.527, 0.031], ["Ti", 0.6804, 0.4732, 0.3237], ["Ti", 0.8095, 0.6418, 0.5669], ["Ta", 0.0217, 0.5984, 0.8304], ["O", 0.1847, 0.1352, 0.2319], ["O", 0.6945, 0.9739, 0.4801], ["O", 0.9057, 0.6729, 0.7445], ["O", 0.7825, 0.7906, 0.609], ["Ta", 0.0665, 0.4763, 0.5422], ["O", 0.9104, 0.0237, 0.2967], ["O", 0.9478, 0.7411, 0.3634], ["Ti", 0.2214, 0.8357, 0.2846], ["Ti", 0.6962, 0.4089, 0.7149], ["O", 0.5855, 0.6141, 0.9891]]}, "run_times": ["r²SCAN and HSE06 on the channel's crystal in our DFT code (8 atoms): 8 s on 16 vCPUs (Intel Xeon).", "melt and quench of the insulator on the channel with PET-MAD, 10 runs (284 atoms): 1,342 to 14,908 s each on 16 vCPUs (AMD EPYC).", "r²SCAN relaxation of the stack in our DFT code, 10 runs (380 atoms): 251 to 681 s each on 16 vCPUs (AMD EPYC, Intel Xeon).", "melt, quench and vibrations of the glass with PET-MAD, on its energy's gradient, 6 runs (104 atoms): 3,385 to 3,578 s each on 4 vCPUs (AMD EPYC).", "r²SCAN relaxation of the glass in our DFT code, 6 runs (104 atoms): 181 to 881 s each on 16 vCPUs (AMD EPYC, Intel Xeon).", "levels of the glass in our DFT code, once with HSE06 and twice with dielectric-dependent PBE0, 6 runs (104 atoms): 277 to 481 s each on 16 vCPUs (AMD EPYC, Intel Xeon)."]}